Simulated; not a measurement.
{"formula": "RuIrO4", "space_group": "Cmmm", "property": "Bader charges", "method": {"name": "r²SCAN, with Bader's analysis of the density", "program": "our DFT code", "known_error": "In our tests on over 100 crystals, our DFT code's and VASP's mean charges of an element differed by 0.01 e in the median, and by about 0.3 e at most, in perchlorates, where our DFT code's match a calculation with all the electrons."}, "notes": ["A Bader charge is not an oxidation state: in a salt it's usually smaller, and in an alloy it also counts how the atoms share the space.", "Our own script averages the atoms' charges, and gives any maximum of the density on a bond between two like atoms of a non-metal or metalloid to those atoms.", "Electrons between the atoms, as in an electride, count as an atom's unless the density has a maximum there.", "The values leave out spin–orbit coupling.", "The remaining notes are on the crystal's structure and ground state.", "Without a U, r²SCAN can turn an insulating oxide or halide with moments into a metal.", "The magnetic orders were compared without spin–orbit coupling, which is strong on Ru, and can change which is lowest.", "r²SCAN can give a metal moments that are too large, or that the real one lacks, and can choose the wrong order."], "structure": {"cell": {"a": 6.348, "b": 6.344, "c": 3.137}, "sites": [["Ru", "2a", 0, 0, 0], ["Ir", "2c", 0.5, 0, 0.5], ["O", "4h", 0.1919, 0, 0.5], ["O", "4i", 0, 0.307, 0]], "relaxed_in": "r²SCAN", "starting_structure": "a calculated one from the Open Quantum Materials Database"}, "values": {"mean_charges_e": {"Ru": 1.85, "Ir": 1.87, "O": -0.93}, "mean_basin_volumes_Å3": {"Ru": 10.8, "Ir": 12.0, "O": 10.1}}, "ground_state": {"method": "r²SCAN", "program": "our DFT code", "energy_above_hull_meV_per_atom": 0, "magnetic_order": "antiferromagnetic"}, "run_times": {"this_property": ["Our DFT code, r²SCAN single point with Bader charges (12 atoms, 720 k-points, spin-polarised): 30 s on 16 vCPUs (AMD EPYC)."]}}